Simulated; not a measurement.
{"formula": "MnAlW2O8", "space_group": "Pc", "property": "magnetic ground state among collinear orders", "method": {"name": "r²SCAN+U (U = 1.7 eV on Mn and 3 eV on W)", "program": "dft", "known_error": "On oxides and halides with a U in our tests, it told rightly whether a magnet has a net moment or is an antiferromagnet in 158 of 184, missed measured ordered moments by 0.3 μB on average, and gave an order to 10 of 11 that really have none. Its competing phases and elements may have used any of our builds. Put on one zero, their energies agreed within 0.13 meV per atom in nine of ten, but about one magnetic run in fifty ended in another state."}, "notes": ["The moments are spins alone, and a site's is that within a sphere whose radius is about 0.4 of its atom's shortest bond. That holds only a third to three quarters of a 4d or 5d ion's spin.", "A label such as W1 counts that element's sites, in the structure's order.", "The values with spin–orbit coupling rest on a further run, with no atom moved and the spins started along c. All the others leave it out.", "The gap in r²SCAN+U may be too narrow, but a U on Mo or W can also open a gap in a crystal that is really a metal.", "The magnetic orders were compared without spin–orbit coupling, which is strong on W, and can change which is lowest."], "caution": "Some of these results are doubtful; see the notes after them.", "structure": {"cell": {"a": 5.025, "b": 5.576, "c": 10.366, "beta": 117.93}, "sites": [["Mn", "2a", 0, 0.154, 0], ["Al", "2a", 0.4984, 0.1654, 0.5011], ["W", "2a", 0.2422, 0.3247, 0.7468], ["W", "2a", 0.7425, 0.3337, 0.2504], ["O", "2a", 0.18, 0.3817, 0.3576], ["O", "2a", 0.2572, 0.1042, 0.8785], ["O", "2a", 0.2841, 0.1396, 0.6025], ["O", "2a", 0.325, 0.39, 0.1391], ["O", "2a", 0.6905, 0.3798, 0.8511], ["O", "2a", 0.7023, 0.1459, 0.3844], ["O", "2a", 0.7521, 0.1069, 0.1235], ["O", "2a", 0.7977, 0.3865, 0.6263]], "relaxed_in": "r²SCAN+U (U = 1.7 eV on Mn and 3 eV on W)", "starting_structure": "a calculated one from the Materials Project"}, "values": {"magnetic_order": "antiferromagnetic", "kind_of_order_is_decided_in_this_method": true, "net_moment_μB_per_formula_unit": 0.0, "site_moments_μB": {"Mn": [4.05, -4.05], "W1": [0.38, -0.38]}, "with_spin_orbit": {"sizes_of_spin_moments_μB": {"Mn": 4.05, "W": {"from": 0.03, "to": 0.37}}}, "without_it_on_the_same_k_points": {"sizes_of_spin_moments_μB": {"Mn": 4.05, "W": {"from": 0.03, "to": 0.38}}}, "list_of_orders": [{"order": "the ground state's order (spins opposed in half of the Mn–W1 pairs at 3.50 Å, all at 3.60 Å and all at 3.68 Å)", "energy_meV_per_magnetic_atom": -14.3}, {"order": "spins opposed in half of the Mn–W1 pairs at 3.50 Å, none at 3.60 Å and all at 3.68 Å", "energy_meV_per_magnetic_atom": -12.6}, {"order": "spins opposed in half of the Mn–W1 pairs at 3.50 Å, none at 3.60 Å and none at 3.68 Å", "energy_meV_per_magnetic_atom": -12.0}, {"order": "spins opposed in all of the Mn–W1 pairs at 3.50 Å, all at 3.60 Å and none at 3.68 Å", "energy_meV_per_magnetic_atom": -10.4}, {"order": "parallel spins", "energy_meV_per_magnetic_atom": 0}]}, "ground_state": {"method": "r²SCAN+U", "program": "dft", "energy_above_hull_meV_per_atom": 66}, "notes_on_the_results": {"notes": ["By their coarse meshes of k-points, the list's energies can be several meV off.", "Spins are opposed in half of the Mn–W1 pairs at 3.50 Å and in all at 3.60 Å. The spins form (1 0 −2) layers 1.1 to 3.3 Å apart, two up and two down.", "This is the lowest state found from 23 collinear starts. The list's distances and energies, per magnetic atom, are from rougher runs with fewer k-points, on the structure relaxed from parallel spins. With the two compared states relaxed and with the full k-points, this state lies 14.8 meV per magnetic atom below parallel spins. The list leaves out further states, from −10.0 up. The atoms that count as magnetic here are all of the Mn and half of the W.", "The electrons with a U may settle in several states, and this is the lowest that a search found in this cell.", "The ground state's band edges weren't searched for again with spin–orbit coupling, so its gap with that may be too wide."]}}